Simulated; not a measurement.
{"formula": "C7H8AgN5O3", "space_group": "P-1", "property": "Bader charges", "method": {"name": "r²SCAN+rVV10, with Bader's analysis of the density", "program": "our DFT code", "known_error": "In our tests on over 100 crystals, our DFT code's and VASP's mean charges of an element differed by 0.01 e in the median, and by about 0.3 e at most, in perchlorates, where our DFT code's match a calculation with all the electrons."}, "notes": ["Sites are numbered by element in the order of the structure's list, and are given only where an element's atoms differ by 0.05 e or more.", "A Bader charge is not an oxidation state: in a salt it's usually smaller, and in an alloy it also counts how the atoms share the space.", "Our own script averages the atoms' charges, and gives any maximum of the density on a bond between two like atoms of a non-metal or metalloid to those atoms.", "The remaining notes are on the crystal's structure and ground state.", "r²SCAN+rVV10 puts Cu's and Ag's filled d levels too high, so such a compound's gap is typically 0.6 to 1.1 eV too narrow, and can close."], "caution": "The crystal's structure or ground state is in some doubt; see the notes after the results.", "structure": {"cell": {"a": 4.828, "b": 9.509, "c": 10.373, "alpha": 103.48, "beta": 101.58, "gamma": 97.95}, "sites": [["Ag", "2i", 0.1575, 0.4451, 0.3955], ["C", "2i", 0.0751, 0.2719, 0.6162], ["C", "2i", 0.0291, 0.7712, 0.1498], ["C", "2i", 0.1257, 0.1361, 0.7851], ["C", "2i", 0.1279, 0.6599, 0.2045], ["C", "2i", 0.2465, 0.0178, 0.8323], ["C", "2i", 0.3117, 0.1597, 0.4885], ["C", "2i", 0.29, 0.5575, 0.1338], ["O", "2i", 0.3345, 0.7066, 0.8835], ["O", "2i", 0.2764, 0.1906, 0.1606], ["O", "2i", 0.4088, 0.6401, 0.6799], ["N", "2i", 0.0746, 0.6384, 0.321], ["N", "2i", 0.1696, 0.1604, 0.666], ["N", "2i", 0.1672, 0.2724, 0.5033], ["N", "2i", 0.32, 0.0874, 0.5835], ["N", "2i", 0.4895, 0.7203, 0.8028], ["H", "2i", 0.0702, 0.7837, 0.0538], ["H", "2i", 0.1337, 0.9103, 0.7641], ["H", "2i", 0.2235, 0.0225, 0.9351], ["H", "2i", 0.1581, 0.4463, 0.0997], ["H", "2i", 0.4736, 0.0284, 0.8303], ["H", "2i", 0.3446, 0.5899, 0.0467], ["H", "2i", 0.4153, 0.1305, 0.4057], ["H", "2i", 0.4849, 0.5513, 0.2051]], "relaxed_in": "r²SCAN+rVV10", "starting_structure": "a measured one from the Crystallography Open Database"}, "values": {"mean_charges_e": {"Ag": 0.66, "C": 0.52, "O": -0.58, "N": -0.67, "H": 0.1}, "charges_of_unlike_sites_e": {"C1": 1.6, "C2": 0.02, "C3": 0.43, "C4": 0.56, "C5": 0.0, "C6": 1.09, "C7": -0.05, "O1": -0.57, "O2": -0.56, "O3": -0.62, "N1": -1.3, "N2": -0.96, "N3": -1.26, "N4": -0.72, "N5": 0.87, "H1": 0.14, "H2": 0.09, "H3": 0.1, "H4": 0.07, "H5": 0.07, "H6": 0.09, "H7": 0.17, "H8": 0.06}, "mean_basin_volumes_Å3": {"Ag": 19.4, "C": 8.5, "O": 14.8, "N": 11.1, "H": 5.5}}, "ground_state": {"method": "r²SCAN+rVV10", "program": "our DFT code", "energy_above_hull_meV_per_atom": 370, "magnetic_order": "none"}, "notes_on_the_results": {"notes": ["The remaining notes are on the crystal's structure and ground state.", "The crystal's relaxation moved far from the starting structure.", "Its volume ends 7% smaller than in the measured structure from which it began. The calculation leaves out thermal and zero-point expansion."]}, "run_times": {"this_property": ["Our DFT code, r²SCAN+rVV10 single point with Bader charges (48 atoms, 96 k-points): 62 s on 16 vCPUs (Intel Xeon)."]}}